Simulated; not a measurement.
{"formula": "CaSe2O5", "space_group": "Pbcn", "property": "spin–orbit splittings at the band edges", "method": {"name": "r²SCAN with spin–orbit coupling", "program": "dft", "known_error": "In our tests on 11 semiconductors with no atom heavier than tellurium, r²SCAN's split-off energies were typically 5% under the measured ones (in Carrier and Wei, arXiv:cond-mat/0403409), while its gaps are usually too narrow, and its spin splittings have had only one test against measurement (Sakano et al., arXiv:1205.3005)."}, "notes": ["The bands, and so the gap, were made self-consistent with spin–orbit coupling, with no atom moved.", "The crystal has an inversion, which with time reversal keeps every level twofold, so no band's spins are split.", "The remaining notes are on the crystal's structure and ground state.", "The gap in r²SCAN is typically 20 to 30% too narrow, by our tests."], "caution": "The crystal's structure or ground state is in some doubt; see the notes after the results.", "structure": {"cell": {"a": 6.875, "b": 11.176, "c": 6.808}, "sites": [["Ca", "4c", 0, 0.0576, 0.25], ["Se", "8d", 0.1239, 0.3429, 0.0502], ["O", "4c", 0, 0.4242, 0.25], ["O", "8d", 0.1754, 0.0708, 0.5452], ["O", "8d", 0.1968, 0.2197, 0.1639]], "relaxed_in": "r²SCAN", "starting_structure": "a calculated one from the Alexandria database"}, "values": {"r²SCAN_gap_without_the_coupling_eV": 3.89, "r²SCAN_gap_with_the_coupling_eV": 3.88, "valence_top_at": "Γ", "conduction_bottom_at": "Γ", "valence_spin_splitting_meV": 0, "valence_spin_splitting_coefficient_α_eV_Å": 0, "conduction_spin_splitting_meV": 0, "conduction_spin_splitting_coefficient_α_eV_Å": 0}, "ground_state": {"method": "r²SCAN", "program": "dft", "energy_above_hull_meV_per_atom": 13, "magnetic_order": "none"}, "notes_on_the_results": {"notes": ["Without the coupling, neither edge is a threefold level that lies clear of the other bands, so no split-off energy is given.", "The remaining notes are on the crystal's structure and ground state.", "The crystal lies 13 meV per atom above another structure of this formula, a measured one (COD 2106897) in space group Pbca."]}, "run_times": {"this_property": ["r²SCAN+SOC single point with band energies (32 atoms, 18 k-points, with a search for the band edges over many further k-points): 28 s on 16 vCPUs (AMD EPYC)."]}}